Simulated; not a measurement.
{"formula": "Ag2Cr2RhS6", "space_group": "C2/m", "property": "relaxed structure and formation energy", "method": {"name": "r²SCAN", "program": "dft", "known_error": "On magnetic metals in our tests, it missed measured formation enthalpies by 0.08 eV per atom and volumes by 2% on average. Its competing phases and elements may have used one too. Put on one zero, their energies agreed within 0.13 meV per atom in nine of ten, but about one magnetic run in fifty ended in another state."}, "notes": ["A learned potential took the relaxation's first steps, and DFT finished it. No distortion of lower symmetry was looked for, except any that an order of spins or orbitals brings, so the crystal may be unstable against one.", "The hull is built from a list of measured and predicted phases of these elements, in the same method. Most of those were relaxed by a learned potential and then loosely by DFT, which in a few left the potential's cell as it was.", "In our tests the cohesive energies of 22 transition metals missed by 0.4 eV per atom on average, and a compound carries its elements' errors in proportion.", "A label such as S1 counts that element's sites, in the structure's order.", "Our list of phases has no other structure of this formula, so none was compared.", "r²SCAN can give a metal moments that are too large, or that the real one lacks, and can choose the wrong order."], "caution": "Some of these results are doubtful; see the notes after them.", "structure": {"cell": {"a": 6.046, "b": 10.164, "c": 7.361, "beta": 101.45}, "sites": [["Ag", "4g", 0, 0.1587, 0], ["Cr", "4h", 0, 0.3487, 0.5], ["Rh", "2c", 0, 0, 0.5], ["S", "4i", 0.368, 0, 0.6929], ["S", "8j", 0.1239, 0.1685, 0.3249]], "relaxed_in": "r²SCAN", "before_relaxation": {"source": "a calculated one from the Alexandria database", "space_group": "C2/m", "cell": {"a": 6.051, "b": 10.2, "c": 7.464, "beta": 103.41}, "sites": [["Ag", "4g", 0, 0.1601, 0], ["Cr", "4h", 0, 0.3515, 0.5], ["Rh", "2c", 0, 0, 0.5], ["S", "4i", 0.3787, 0, 0.6924], ["S", "8j", 0.1169, 0.1703, 0.3276]]}}, "values": {"formation_energy_eV_per_atom": -0.628, "energy_above_hull_meV_per_atom": 68, "cohesive_energy_eV_per_atom": 3.89, "band_gap_eV": 0.0, "states_at_fermi_level_per_eV_per_atom": 0.13, "unenhanced_sommerfeld_coefficient_mJ_per_K2_per_mol_of_atoms": 0.31, "density_g_per_cm3": 4.61, "volume_Å3_per_atom": 20.15, "magnetic_order": "ferromagnetic", "kind_of_order_is_decided_in_this_method": false, "net_moment_μB_per_formula_unit": 5.0, "dimensions_of_bonding": 3, "is_polar": false, "nearest_neighbours_Å": {"Cr–S": 2.34, "Rh–S": 2.35, "Ag–S": 2.36}, "neighbours": {"Ag": "2 S at 2.36 Å (175° apart)", "Cr": "6 S (2 at 2.34, 2 at 2.39 and 2 at 2.44 Å) and 1 Cr at 3.08 Å [CrS₆ octahedron, angles 83 to 98°]", "Rh": "6 S (4 at 2.35 and 2 at 2.39 Å) [RhS₆ octahedron, angles 87 to 93°]", "S1": "2 Cr at 2.34 Å and 1 Rh at 2.39 Å", "S2": "1 Rh at 2.35 Å, 1 Ag at 2.36 Å and 2 Cr at 2.39 and 2.44 Å"}, "shortest_distances_of_other_pairs_Å": {"Ag–Ag": 3.23, "Cr–Rh": 3.39}, "lowest_mixture_of_other_formulas": [{"formula": "AgCrS2", "space_group": "R-3m", "share_of_atoms": 0.727, "formation_energy_eV_per_atom": -0.744, "structure_is_by_analogy": true}, {"formula": "RhS2", "space_group": "Pnma", "share_of_atoms": 0.273, "formation_energy_eV_per_atom": -0.568, "structure_is_by_analogy": true}], "energy_above_that_mixture_meV_per_atom": 68}, "notes_on_the_results": {"notes": ["The states at the Fermi level are averaged over about 0.1 eV. Its bands overlap so little that this average may be what gives it most of them, so they and the Sommerfeld coefficient are only rough.", "Through its 6 S, Cr shares edges with 3 Cr and 3 Rh. Through its 6 S, Rh shares edges with 6 Cr. That count leaves out Ag.", "The formation energy is relative to fcc Ag, antiferromagnetic bcc Cr, fcc Rh and orthorhombic S₈.", "The AgCrS₂ in the mixture lies 14 meV per atom below a measured form, which is in space group R3m (COD 1534298).", "The magnetic order is undecided, since the lowest states are too close to rank with confidence.", "It has no gap, as the valence and conduction bands overlap, by at least 0.11 eV.", "Its bands, in r²SCAN, touch or overlap only slightly, and that functional can close a real gap."]}, "run_times": {"relaxation_and_ground_state": ["The learned potential PET-OMat, first guess at the structure, which DFT may not use (11 atoms): 7 s on 4 vCPUs (Intel Xeon).", "r²SCAN single point (11 atoms, 45 k-points, spin-polarised): 18 s on 4 vCPUs (AMD EPYC).", "r²SCAN single point, 20 runs: from 8 s (11 atoms, 245 k-points, light settings) to 46 s (22 atoms, 120 k-points, spin-polarised, light settings) on 16 vCPUs, summing to 8.2 min.", "r²SCAN relaxation, 2 runs (spin-polarised): 33 s (11 atoms, 192 k-points, 7 steps) and 58 s (22 atoms, 105 k-points, 6 steps) on 16 vCPUs (AMD EPYC).", "r²SCAN single point with band energies, 5 runs (11 atoms, 432 k-points, spin-polarised): from 20 s (bands at 30 k-points) to 39 s (bands at 300 k-points) on 16 vCPUs (AMD EPYC), summing to 2.1 min.", "Together these used 3.2 vCPU-hours."]}}